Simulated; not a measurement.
{"property": "adsorption energy", "adsorbate": "F", "adsorbate_name": "fluorine atom", "adsorbate_formula": "F", "surface": "bare Co(0001)", "series": ["Adsorption of single atoms on bare Co(0001), changing the element", "Adsorption of F on the close-packed faces of bare metals, changing the metal", "Adsorption of F on the metals, nitrides and oxides that meet in selective deposition, changing the surface"], "definition": "The energy of the slab with one adsorbate, less those of the relaxed clean slab and the free adsorbate, so that a negative one means binding. It has no zero-point, thermal or spin–orbit term.", "method": "Plane-wave PAW DFT, with a dipole correction and Gaussian smearing of 0.2 eV, extrapolated to none. r²SCAN+rVV10 relaxed the slabs at a cutoff of 570 eV with a shifted 2×2 mesh, and their energies are single points with a shifted 3×3 mesh. rev-vdW-DF2, vdW-DF2 and RPBE each relaxed the lowest structure and its references again, with no search of its own (so a looser form may be lower in it) and with the slab scaled to its own lattice, at 510 eV (570 for vdW-DF2). The free adsorbate is in a box, at Γ with 0.01 eV of smearing. The DFT code's cutoffs are the middle of a smooth edge, and its single points have its search for lower electronic states. Its runs with the adsorbate are spin-polarised, with a free moment.", "slab": "The slab was cut from the bulk crystal, with 4 atomic layers. The lowest 2 are held at the bulk's places. Its cell has 64 Co, and one adsorbate on one side, which is 1.19 per nm².", "search": "The learned potential PET-MAD with D3 and another learned potential proposed poses from 128 starts and 20 further moves. DFT took a few steps in 4 trials, and went on to relax 3. The search didn't look for reactions with the surface or for sites beneath it, which may lie lower. Starts were put in contact, so a barrier may lie between the gas and a structure here.", "known_errors": "Against 21 measured energies of atoms, CH₃, CO and NO on late transition metals, most at a higher coverage than ours, r²SCAN+rVV10 failed our check. It missed them by 0.55 eV on average (23% of their mean), always binding too strongly, and changes between like cases by 0.14 eV (38%). The other methods' errors in the energies were 20% in rev-vdW-DF2, 8% in vdW-DF2 and 8% in RPBE. For CO and NO alone r²SCAN+rVV10's error was 51%, and it put CO on another site on 4 of 5 metals where it is measured on top. None of those adsorbates had F. Against the RPA on its own structures, on Cu, Ru, Mo and TiN, r²SCAN+rVV10 bound molecules more strongly by 0.42 eV on average (44%, in 38 cases), and atoms and radicals by 0.45 eV (12%, in 17). rev-vdW-DF2 did so by 21% and 13%. In 70 random cases, two searches that were at least as thorough as this one differed by over 0.05 eV in five (by up to 1.2 eV, or about 50%), and in a sixth only one of them found a minimum with the molecule whole. So a lower structure is missed in a few per cent or more. In 25 cases, 1.3 to 2 times the area moved the energy by 0.02 eV on average (1%), and 0.19 at most. On ten metallic faces two more held layers moved CO's and O's energies by 0.06 eV on average (2%), and by 0.13 at most.", "adsorption_energy_eV": {"r²SCAN+rVV10": -4.55, "rev-vdW-DF2": -4.4, "vdW-DF2": -4.18, "RPBE": -3.93}, "the_same_from_half_of_F2_eV": {"r²SCAN+rVV10": -3.69, "rev-vdW-DF2": -3.21, "vdW-DF2": -3.27, "RPBE": -2.95}, "in_r²SCAN+rVV10": {"geometry": {"about": "A bond here is a distance within 0.4 Å of the sum of two covalent radii, or 0.3 Å with H.", "binding": "It is bonded to 3 Co of the surface, in a hollow with an atom of the next layer beneath it.", "bonds_to_the_surface": {"adsorbate F to surface Co": {"ang": [2.02, 2.03, 2.03], "bond_index_ICOBI": [0.16, 0.16, 0.16]}}, "height_of_its_lowest_F_over_the_outermost_Co_ang": 1.45, "largest_move_in_the_slab_but_for_H_ang": {"Co": 0.09}, "shortest_distance_to_its_periodic_images_ang": 9.85}, "parts_of_the_energy_eV": {"straining_the_slab": 0.11, "joining_the_two_in_those_shapes": -4.66}, "rVV10's_term_within_the_whole_eV": -0.09, "bader_charges_e": {"net_on_the_adsorbate's_atoms": -0.72, "at_its_closest_bonds_before_and_after": {"surface Co": [-0.02, 0.2]}}, "work_function_clean_and_covered_eV": [5.11, 5.21], "d_band_centre_of_the_clean_site_from_the_fermi_level_eV": {"Co": -1.68}, "moments_muB": {"free_adsorbate": 1.0, "clean_slab": 114.54, "slab_with_the_adsorbate": 115.05, "of_which_on_the_adsorbate_by_hirshfeld": 0.11, "sum_of_the_slab's_atoms'_sizes_clean_and_covered": [114.6, 115.0]}, "vibrations": {"about": "Harmonic and unscaled. The slab is fixed but for atoms bonded to the adsorbate (unless 6.5 or more times as heavy as their partner), so some modes are partly the slab's. The zero-point change is with all of it fixed. The adsorbed list has only modes with over 12% of their kinetic energy on the adsorbate. Modes against the surface are rough, and those under 100 cm⁻¹ aren't listed.", "adsorbed_per_cm": [421], "change_of_zero_point_energy_on_adsorption_eV": 0.05}, "other_relaxed_structures": [{"binding": "It is bonded to 3 Co of the surface, in a hollow with no atom of the next layer beneath it.", "closest_bonds": ["adsorbate F to surface Co, 2.03 Å", "adsorbate F to surface Co, 2.03 Å"], "energy_from_the_same_zero_eV": -4.33}], "structure": {"about": "In Å, from the slab's nearest atom, with z along the outward normal.", "cell_ang": [[9.853, 0.0, 0.0], [-4.927, 8.533, 0.0], [0.0, 0.0, 23.0]], "adsorbate": ["F -1.28 0.74 1.39"], "nearest_atoms_of_the_slab": ["Co 0.00 0.00 0.00", "Co -2.56 0.00 0.00", "Co -1.28 2.21 0.00", "Co -1.28 -2.14 -0.08", "Co 1.22 2.18 -0.08", "Co -3.78 2.18 -0.08", "Co -1.28 0.74 -1.96", "Co 1.19 -2.11 -0.08", "Co 2.42 0.03 -0.08", "Co -3.75 -2.11 -0.08"]}}, "as_the_other_functionals_relaxed_it": {"rev-vdW-DF2": {"lattice_longer_by_percent": 0.4, "bond_from_its_F_to_Co_ang": 2.06}, "vdW-DF2": {"lattice_longer_by_percent": 3.6, "bond_from_its_F_to_Co_ang": 2.11}, "RPBE": {"lattice_longer_by_percent": 2.0, "bond_from_its_F_to_Co_ang": 2.1}}, "orbital_levels_from_the_vacuum_eV": {"about": "An empty level within 1.2 eV of the vacuum is left out.", "r²SCAN+rVV10": {"free_adsorbate": {"highest_filled": -10.74, "lowest_empty": -8.07}}}, "runs_below": "They are those on the slab with its adsorbate, and any that ran out of memory. The references' had like inputs, and are left out with their warnings. The first steps were stopped after six on purpose, which the DFT code can call a failure.", "run_times": ["relaxations with a learned potential, and not DFT, 2 runs (65 atoms): 1 to 4 s each on one shared H100.", "anneals by molecular dynamics, and relaxations with a learned potential, and not DFT (65 atoms): 21 s on one shared H100.", "search for poses with the learned potential PET-MAD-S 1.6.0 and D3 (65 atoms): 296 s on 16 vCPUs (AMD EPYC).", "r²SCAN+rVV10 first steps from several poses in the DFT code (65 atoms): 792 s on 8 vCPUs (AMD EPYC).", "r²SCAN+rVV10 relaxation (65 atoms): 183 s on 8 vCPUs (AMD EPYC).", "r²SCAN+rVV10 forces at displaced structures, for vibrations, in the DFT code (65 atoms): 2,085 s on 8 vCPUs (AMD EPYC).", "r²SCAN+rVV10 single point, 2 runs (65 atoms): 249 to 535 s each on 16 vCPUs (AMD EPYC).", "rev-vdW-DF2 relaxation (65 atoms): 78 s on 8 vCPUs (AMD EPYC).", "rev-vdW-DF2 single point (65 atoms): 112 s on 16 vCPUs (AMD EPYC).", "vdW-DF2 relaxation (65 atoms): 118 s on 8 vCPUs (AMD EPYC).", "vdW-DF2 single point (65 atoms): 176 s on 16 vCPUs (AMD EPYC).", "RPBE relaxation (65 atoms): 72 s on 8 vCPUs (AMD EPYC).", "RPBE single point (65 atoms): 149 s on 16 vCPUs (AMD EPYC)."]}